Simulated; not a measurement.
{"formula": "Co5Ge", "space_group": "Cmmm", "property": "phonon-limited electrical resistivity", "method": {"name": "Harmonic phonons and their coupling to each spin's electrons by linear response in PBEsol, without spin–orbit coupling, and then the Boltzmann equation with the spins held in the ground state's order, whose result our own script scales to the converged plasma energies", "program": "dft", "known_error": "It leaves out magnons and disorder of the spins, and in our tests it gave 0.24 to 0.79 times the measured resistivities of seven magnets that are ordered at 300 K, and Fe's current a polarisation of 21%, against 77% measured in a film (arXiv:2412.20531)."}, "notes": ["The mesh of phonons stands for a supercell 13 Å wide.", "The resistivity that is given without an axis is the inverse of the conductivity's mean over directions, any mean free path is a mean too, and each plasma energy a root mean square.", "The current is shared between the spins by Ziman's formula, as if only phonons scattered, and no collision flipped a spin.", "Magnons and disorder of the spins are left out. They add to the resistivity and mix the two spins' currents, the more so the nearer the ordering temperature is, which isn't calculated here.", "A magnet's phonons are interpolated plainly, with no correction from the mesh for the Fermi surface, which can put λ a fifth or more off.", "These numbers are for spins that are held in order, which can itself make directions differ. If the real crystal orders only below 300 K, or not at all, then at 300 K its current isn't polarised, and any disordered moments may scatter more than the phonons do.", "It's in PBEsol since we don't run r²SCAN's linear response on magnets.", "The remaining notes are on the crystal's structure and ground state.", "r²SCAN puts the magnetic metals Cr, Fe and Co too low in energy beside many of their compounds, so one that has been made can seem unstable, most of all where that element is among its competing phases.", "r²SCAN can give a metal moments that are too large, or that the real one lacks, and can choose the wrong order."], "caution": "Some of these results are doubtful; see the notes after them.", "structure": {"cell": {"a": 3.592, "b": 10.497, "c": 3.604}, "sites": [["Co", "2a", 0, 0, 0], ["Co", "4i", 0, 0.3288, 0], ["Co", "4j", 0, 0.1718, 0.5], ["Ge", "2c", 0.5, 0, 0.5]], "relaxed_in": "r²SCAN", "starting_structure": "a calculated one from the Alexandria database"}, "values": {"resistivity_300K_microohm_cm": 14, "resistivity_by_axis_300K_microohm_cm": {"a": 15, "b": 18, "c": 11}, "current_weighted_mean_free_path_300K_nm": 11, "currents_spin_polarisation_towards_the_majority_percent": 76, "largest_size_of_that_polarisation_along_any_direction_percent": 78, "carriers_by_spin": {"majority": {"plasma_energy_eV": 3.5, "states_at_fermi_level_per_eV_per_atom": 0.28, "electron_phonon_coupling_lambda": 0.16, "transport_electron_phonon_coupling": 0.18}, "minority": {"plasma_energy_eV": 2.5, "states_at_fermi_level_per_eV_per_atom": 0.88, "electron_phonon_coupling_lambda": 0.67, "transport_electron_phonon_coupling": 0.69}}}, "ground_state": {"method": "r²SCAN", "program": "dft", "energy_above_hull_meV_per_atom": 69, "magnetic_order": "ferromagnetic"}, "notes_on_the_results": {"notes": ["The values aren't for the structure given, but for the one to which it relaxes again in PBEsol, where its volume is 5.3% smaller and its cell's proportions change by 4%. The moments within its atoms' spheres are 28% below the ground state's, and its net moment is 6.10 μB per formula unit, against the ground state's 8.53.", "Any mean free path isn't scaled to the converged plasma energies, and its convergence wasn't checked. With an eighth of the points on the mesh for the Fermi surface, the resistivity differs by up to 4%. For any spin that carries much of the current, the full mesh's density of states is within 3% of the converged one. The phonons' own mesh wasn't refined. At q = (0.5, 0.5, 0) and q = (0.5, 0.5, 0.5) in the reciprocal axes of the cell that is given, where a distortion would double the primitive cell, the phonons are merely interpolated, so an instability there could be missed."]}, "run_times": {"this_property": ["PBEsol single point, 2 runs (6 atoms, spin-polarised): 8 s (160 k-points) and 31 s (1,344 k-points) on 4 vCPUs (Intel Xeon).", "PBEsol relaxation (6 atoms, 540 k-points, spin-polarised, 6 steps): 20 s on 4 vCPUs (Intel Xeon).", "PBEsol DFPT electron–phonon coupling with its ground state and Boltzmann resistivity (6 atoms, 648 k-points, 24-point q-mesh, 12,288-point fine k- and q-mesh, spin-polarised): 53 min on 60 vCPUs (Intel Xeon).", "Together these used 53 vCPU-hours."]}}